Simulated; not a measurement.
{"formula": "AsOF", "space_group": "P2_1", "property": "spin–orbit splittings at the band edges", "method": {"name": "r²SCAN with spin–orbit coupling", "program": "dft", "known_error": "In our tests on 11 semiconductors with no atom heavier than tellurium, r²SCAN's split-off energies were typically 5% under the measured ones (in Carrier and Wei, arXiv:cond-mat/0403409), while its gaps are usually too narrow, and its spin splittings have had only one test against measurement (Sakano et al., arXiv:1205.3005)."}, "notes": ["The bands, and so the gap, were made self-consistent with spin–orbit coupling, with no atom moved.", "Coordinates of k are in the reciprocal axes of the conventional cell.", "The remaining notes are on the crystal's structure and ground state.", "The gap in r²SCAN+rVV10 is typically 20 to 30% too narrow, by our tests."], "structure": {"cell": {"a": 4.091, "b": 4.363, "c": 5.549, "beta": 104.79}, "sites": [["As", "2a", 0.165, 0, 0.2008], ["O", "2a", 0.1936, 0.6926, 0.9973], ["F", "2a", 0.1056, 0.2955, 0.6533]], "relaxed_in": "r²SCAN+rVV10", "starting_structure": "a calculated one from the Alexandria database"}, "values": {"r²SCAN_gap_without_the_coupling_eV": 4.55, "r²SCAN_gap_with_the_coupling_eV": 4.53, "valence_top_at": "near k = (0.4, 0, −0.27)", "conduction_bottom_at": "near k = (0, 0, 0.13)", "valence_spin_splitting_meV": 7, "conduction_spin_splitting_meV": 40, "conduction_spin_splitting_coefficient_α_eV_Å": 0.16}, "ground_state": {"method": "r²SCAN+rVV10", "program": "dft", "energy_above_hull_meV_per_atom": 10, "magnetic_order": "none"}, "notes_on_the_results": {"notes": ["Without the coupling, neither edge is a threefold level that lies clear of the other bands, so no split-off energy is given.", "Spins at the valence edge: the band's two branches lie 7.2 meV apart. The edge is a valley away from the k-points at which time reversal makes them meet, so it has no linear coefficient.", "Spins at the conduction edge: the band's two branches lie 40 meV apart. The edge lies 0.146 Å⁻¹ from Γ, where time reversal makes them meet, and 11 meV lower than the band there. Near Γ they part by 2αk, with a linear coefficient α of 0.16 eV Å roughly along [2 0 3] and next to nothing across it. The spins keep mostly to one axis, along [3 0 1]. Their component along it makes up 92% of their squared length, with each direction of k weighted by its splitting squared. Rashba's pattern makes up 27% of the spins' squared length, with the same weights.", "The remaining notes are on the crystal's structure and ground state.", "The crystal's relaxation began in space group P1 with 6 atoms in the primitive cell, and ended within 0.03 Å of the higher symmetry of space group P2_1.", "The crystal lies 10 meV per atom above another structure of this formula, one from Alexandria in space group Cc."]}, "run_times": {"this_property": ["r²SCAN single point, 2 runs (6 atoms): 8 s (96 k-points) and 19 s (420 k-points) on 4 vCPUs (AMD EPYC).", "r²SCAN single point with band energies, 2 runs (6 atoms, 96 k-points): 10 s (bands at 22 k-points) and 17 s (bands at 315 k-points) on 4 vCPUs (AMD EPYC).", "r²SCAN+SOC single point with band energies (6 atoms, 96 k-points, with a search for the band edges over many further k-points): 15 s on 16 vCPUs (AMD EPYC).", "Together these used 7.6 vCPU-minutes."]}}